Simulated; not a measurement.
{"formula": "Y2Pd6P", "space_group": "Fm-3m", "property": "optical response and colour of a metal", "method": {"name": "r²SCAN", "program": "dft", "known_error": "In our tests on 21 metals, its reflectance near 633 nm missed the measured one by 4 percentage points in the median, but by 19 to 28 in copper, TiN and AuAl₂, and in an earlier test by 38 in VN."}, "notes": ["The spectrum is that of independent particles, without local fields or spin–orbit coupling. The free electrons' damping isn't calculated, but taken as 0.1 eV. The transitions between bands are smeared by 0.1 eV, and their lifetimes, which would smooth peaks and dips, are left out.", "A reflectance is a flat surface's at normal incidence, and the colour is that of its mirror reflection in daylight. They and ε are means over polarisations. The film is free-standing and has that mean ε, and the sunlight is AM1.5G. The sphere is far smaller than the wavelength, and a value for a range is a mean over photon energy. The dip is the lowest clear local minimum from 390 to 750 nm, and its place is only rough.", "The lowest plasmon is taken as the first energy at which ε₁ rises through zero with an ε₂ under 2, or under 5 if that zero is sharp. The strongest peak of energy loss can lie far higher. Over 8 eV ε₁ often grazes zero, so the plasmon can be many eV wide, and another zero could have counted. Its energy hasn't been tested against measurement."], "structure": {"cell": {"a": 8.575}, "sites": [["Y", "8c", 0.25, 0.25, 0.25], ["Pd", "24e", 0.2676, 0, 0], ["P", "4a", 0, 0, 0]], "relaxed_in": "r²SCAN", "starting_structure": "a calculated one from the Alexandria database"}, "values": {"unscreened_plasma_energy_of_free_electrons_eV": 3.63, "lowest_plasmon_eV": 10.69, "interband_onset_eV": null, "reflectance_percent": {"450 nm": 53, "550 nm": 43, "633 nm": 32, "650 nm": 31}, "permittivity_at_633_nm": {"ε1": 5.3, "ε2": 7.8}, "dip_in_reflectance": {"wavelength_nm": 660, "reflectance_percent": 31}, "interband_ε2": {"0.5 eV": 62, "0.75 eV": 79, "1 eV": 30, "1.25 eV": 20, "1.5 eV": 9.5, "2 eV": 8.1, "3 eV": 11, "5 eV": 7.0}, "colour_CIELAB": {"L*": 71, "a*": -8, "b*": -10, "C*": 13}, "sunlight_absorbed_by_an_opaque_piece_percent": 45, "daylight_through_a_10_nm_film_percent": 32, "absorption_of_a_small_sphere_in_water_um2_per_um3": {"400 to 700 nm": 16, "700 to 1350 nm": 10}, "mean_interband_ε2_from_800_to_2500_nm": 38}, "ground_state": {"method": "r²SCAN", "program": "dft", "energy_above_hull_meV_per_atom": 62, "magnetic_order": "none"}, "notes_on_the_results": {"notes": ["The mean ε₁ first rises through zero at 0.59 eV, but with an ε₂ of 61 that is too damped to count as a plasmon. The lowest zero that is sharp, or has little loss, is the plasmon at 10.69 eV.", "Up to 8 eV, the mean ε₂ of the transitions between bands has local peaks of 78 at 0.7 eV and 19 at 2.5 eV. It is already over 1 at 0.3 eV, the lowest energy that is looked at, so no onset is given. A clear window, in which it stays under 1 just above the plasmon, is looked for only where the plasmon lies under 5 eV.", "Between 0.5 and 5 eV, a small sphere of it in water absorbs with its most prominent peak at 1.68 eV, where its cross-section for each volume is 24 μm² per μm³ and ε is −2.2 + 7.2i. By 5 eV that cross-section has risen further, to 70. The sphere's plasmon needs ε₁ near −3.5 and a small ε₂."]}, "run_times": {"this_property": ["r²SCAN single point with independent-particle optics (9 atoms, 7×7×7 k-mesh, 155 bands, k·p interpolation between the k-points): 57 s on 4 vCPUs (AMD EPYC)."]}}